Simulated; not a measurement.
{"formula": "NaNbO3", "space_group": "Pbcm", "property": "an insulator's gap by self-consistent GW, the same whatever the starting functional", "method": {"name": "QSGW, starting from the crystal as relaxed in r²SCAN", "program": "VASP 6.6.1; our DFT code", "as_run": ["QSGW, by VASP on top of our DFT code's G₀W₀, on the structure that r²SCAN relaxed in our DFT code, without spin–orbit coupling or phonons. Starting from HSE06, the levels and orbitals are iterated in both G and the screening."], "by_quantity": ["band gap, least direct gap: QSGW"], "in_general": "Quasiparticle self-consistent GW iterates the levels and orbitals until they reproduce themselves, so it doesn't depend on the starting functional. Its screening lacks the attraction between electrons and holes and is too weak, so its gaps were 0.55 eV wider than measured ones on average over 154 crystals (Großmann and colleagues, 2025). Spin–orbit coupling and phonons, which both narrow gaps, are left out. Our DFT code calculates the first step and VASP the further cycles. Our own scripts extrapolate the first step in plane waves and k-points, add the cycles' change, corrected for their coarse mesh, and interpolate onto denser bands."}, "notes": ["QSGW, by VASP on top of our DFT code's G₀W₀, on the structure that r²SCAN relaxed in our DFT code, without spin–orbit coupling or phonons. Starting from HSE06, the levels and orbitals are iterated in both G and the screening."], "caution": "Some of these results are doubtful; see the notes after them.", "structure": {"cell": {"a": 5.503, "b": 5.579, "c": 15.452}, "sites": [["Na", "4c", 0.2582, 0.25, 0], ["Na", "4d", 0.2598, 0.2034, 0.25], ["Nb", "8e", 0.2438, 0.724, 0.1252], ["O", "4c", 0.6827, 0.25, 0], ["O", "4d", 0.1812, 0.7752, 0.25], ["O", "8e", 0.0411, 0.0449, 0.1079], ["O", "8e", 0.4579, 0.0337, 0.6428]], "relaxed_in": "r²SCAN", "starting_structure": "a measured one from the Crystallography Open Database"}, "values": {"band_gap_by_QSGW_in_eV": 5.31, "least_direct_gap_by_QSGW_in_eV": 5.31}, "notes_on_the_results": {"notes": ["Band gap by QSGW: 5.31 eV, direct, at Γ. Other k-points, in another valley or along a flat band, lie so near an edge in energy that whether the gap is direct is too close to tell. Taken at face value, the valence band is 0.01 eV lower at the zone-boundary point k = (0.5, 0.5, 0) than at Γ, and the conduction band is 0.01 eV higher at the zone-boundary point k = (0.5, 0.5, 0) than at Γ. Here k is in the reciprocal axes of the conventional cell.", "Between the two edge states HSE06 gives a gap of 3.87 eV, one step of GW from it gives 4.56 and QSGW gives 5.31."], "on_the_method": {"caveats": ["The numerical error is about ±0.12 eV, its largest part from the first step's extrapolations."], "uncertainty_of_the_calculation": {"band gap": "0.12 eV"}}}, "run_times": {"this_calculation": ["Our DFT code, G₀W₀@HSE06 quasiparticle energies with their ground state (40 atoms, 4 k-points, 1,237 bands, 100 eV screening cutoff): 41 s on 16 vCPUs (AMD EPYC).", "Our DFT code, G₀W₀@HSE06 quasiparticle energies with their ground state (40 atoms, 16 k-points, 1,237 bands, 100 eV screening cutoff): 3.4 min on 60 vCPUs (Intel Xeon).", "Our DFT code, G₀W₀@r²SCAN quasiparticle energies with their ground state, 2 runs (40 atoms, 2 k-points): 66 s (1,237 bands, 100 eV screening cutoff) and 98 s (1,319 bands, 105 eV screening cutoff) on 4 vCPUs.", "Our DFT code, G₀W₀@r²SCAN quasiparticle energies with their ground state (40 atoms, 2 k-points, 2,443 bands, 165 eV screening cutoff): 47 s on 16 vCPUs (AMD EPYC).", "Our DFT code, G₀W₀@r²SCAN quasiparticle energies with their ground state (40 atoms, 2 k-points, 4,677 bands, 260 eV screening cutoff): 3.5 min on 60 vCPUs (Intel Xeon).", "Our DFT code, r²SCAN single point with band energies (40 atoms, 18 k-points, bands at 6 k-points): 18 s on 4 vCPUs (AMD EPYC)."]}}